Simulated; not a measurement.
{"formula": "ZnSiP", "space_group": "C2/m", "property": "Seebeck coefficient against doping and temperature", "of": {"carriers": "electrons"}, "method": {"name": "Boltzmann equation at a constant relaxation time, on HSE06's bands with spin–orbit coupling", "program": "The DFT code and BoltzTraP2 26.3.1", "known_error": "In our tests on five undoped semimetals at 300 K, it had the wrong sign in two, and missed the measured coefficients by 8 to 79 μV/K, while it gave another, Fe₂VAl, a false gap of about 1 eV. In later tests with the DFT code on ScAs and WSi₂, whose bands overlap by over 1 eV, it had the right signs, and missed their small coefficients by up to 7 μV/K. In our tests on 16 doped crystals with gaps under 1 eV in r²SCAN, it missed 66 measured coefficients by 20 μV/K in the median, and nine in ten by under 70. Our tests had bands that were fitted to HSE06's levels at fewer k-points. Our checks add no k-points between the lines that a note describes, so a value can occasionally be off by several times what they show, above all where many bands cross near an edge, as in a supercell."}, "notes": ["The undoped values hang on the gap, and the coefficient above all on the assumption that electrons and holes have the same relaxation time. At 300 K they hold only for a perfect crystal, since a real one's defects can outnumber so few carriers.", "Each mass is that of one parabolic band with as many electrons and the same conductivity or Seebeck coefficient. Those are of the electrons alone, and count the undoped crystal's own among them.", "The values without an axis are for grains of all orientations side by side. In so low a symmetry the axes are the conductivity's principal ones, which are found anew at each doping and temperature.", "While one sign of carrier conducts, the coefficient depends on how the relaxation time changes with energy, and not on its length. The second set of values has scattering in proportion to the density of states, which in doped crystals missed measurements by more, nearly always falling short, and sometimes had the wrong sign.", "Doping only moves the Fermi level in the static crystal's bands, which is crude at 10²¹ per cm³. Phonon drag and polarons are left out, and whether the crystal can be so doped or so heated isn't calculated."], "caution": "Some of these results are doubtful; see the notes after them.", "values": {"net_doping_per_cm3": [1e+18, 1e+19, 1e+20, 1e+21], "seebeck_coefficient_microvolt_per_K": {"300 K": [-376, -184, -51, -45], "600 K": [-281, -267, -123, -80], "900 K": [-98, -270, -195, -107]}, "seebeck_coefficient_with_scattering_by_density_of_states_microvolt_per_K": {"300 K": [-349, -158, -21, -30], "600 K": [-276, -220, -45, -36], "900 K": [-105, -204, -82, -39]}, "seebeck_coefficient_by_axis_microvolt_per_K": {"best conducting": {"300 K": [-376, -185, -52, -43], "600 K": [-268, -266, -117, -76], "900 K": [-82, -258, -184, -102]}, "second": {"300 K": [-373, -181, -43, -57], "600 K": [-306, -255, -100, -99], "900 K": [-97, -253, -175, -128]}, "third": {"300 K": [-405, -210, -83, -14], "600 K": [-284, -351, -236, -32], "900 K": [-214, -393, -287, -54]}}, "conductivity_over_relaxation_time_1e18_per_ohm_m_s": {"300 K": [0.12, 1.2, 11, 80], "600 K": [0.18, 1.2, 10, 79], "900 K": [0.77, 1.3, 9.7, 78]}, "conductivity_over_relaxation_time_by_axis_1e18_per_ohm_m_s": {"best conducting": {"300 K": [0.22, 2.2, 20, 120], "600 K": [0.33, 2.1, 19, 120], "900 K": [1.4, 2.4, 17, 120]}, "second": {"300 K": [0.13, 1.3, 10, 92], "600 K": [0.17, 1.2, 9.4, 91], "900 K": [0.68, 1.2, 8.2, 90]}, "third": {"300 K": [0.014, 0.15, 2.0, 26], "600 K": [0.031, 0.2, 2.9, 25], "900 K": [0.21, 0.38, 3.9, 24]}}, "undoped_seebeck_coefficient_microvolt_per_K": {"300 K": -58, "600 K": -50, "900 K": -58}, "undoped_seebeck_coefficient_with_scattering_by_density_of_states_microvolt_per_K": {"300 K": -98, "600 K": -100, "900 K": -77}, "undoped_seebeck_coefficient_by_axis_microvolt_per_K": {"best conducting": {"300 K": -8, "600 K": -27, "900 K": -42}, "second": {"300 K": -170, "600 K": -95, "900 K": -56}, "third": {"300 K": -4, "600 K": -68, "900 K": -174}}, "undoped_conductivity_over_relaxation_time_1e18_per_ohm_m_s": {"300 K": 0.0015, "600 K": 0.13, "900 K": 0.75}, "undoped_conductivity_over_relaxation_time_by_axis_1e18_per_ohm_m_s": {"best conducting": {"300 K": 0.0029, "600 K": 0.25, "900 K": 1.4}, "second": {"300 K": 0.0014, "600 K": 0.12, "900 K": 0.66}, "third": {"300 K": 0.00022, "600 K": 0.024, "900 K": 0.2}}, "undoped_carriers_of_each_sign_per_cm3": {"300 K": 6600000000000000.0, "600 K": 6.3e+17, "900 K": 4e+18}, "fermi_level_above_the_conduction_band_bottom_eV": {"300 K": [-0.05, 0.02, 0.19, 0.46], "600 K": [-0.14, -0.03, 0.16, 0.45], "900 K": [-0.17, -0.09, 0.12, 0.44]}, "conductivity_mass_in_electron_masses": {"300 K": [0.23, 0.23, 0.26, 0.35], "600 K": [0.24, 0.25, 0.27, 0.36], "900 K": [0.27, 0.27, 0.29, 0.36]}, "seebeck_mass_in_electron_masses": {"300 K": [0.4, 0.39, 0.37, 1.5], "600 K": [0.4, 0.4, 0.5, 1.4], "900 K": [0.51, 0.52, 0.67, 1.3]}, "highest_power_factor_over_relaxation_time_1e10_W_per_m_K2_s": {"300 K": 17, "600 K": 52, "900 K": 90}, "doping_at_that_power_factor_per_cm3": {"300 K": 8e+20, "600 K": 8e+20, "900 K": 9e+20}, "seebeck_coefficient_at_that_power_factor_microvolt_per_K": {"300 K": -53, "600 K": -88, "900 K": -111}, "with_a_coefficient_of_at_least_100_microvolt_per_K": {"highest_power_factor_over_relaxation_time_1e10_W_per_m_K2_s": {"300 K": 4.2, "600 K": 48}, "doping_at_that_power_factor_per_cm3": {"300 K": 2e+19, "600 K": 6e+20}, "seebeck_coefficient_at_that_power_factor_microvolt_per_K": {"300 K": -149, "600 K": -101}}, "gap_of_these_bands_eV": 0.37}, "structure": {"cell": {"a": 6.875, "b": 3.97, "c": 8.817, "beta": 108}, "sites": [["Zn", "4i", 0.166, 0, 0.3631], ["Si", "4i", 0.3151, 0, 0.955], ["P", "4i", 0.1859, 0, 0.6851]], "relaxed_in": "r²SCAN", "starting_structure": "a calculated one from the Alexandria database"}, "ground_state": {"method": "r²SCAN", "program": "dft", "energy_above_hull_meV_per_atom": 67, "magnetic_order": "none"}, "notes_on_the_results": {"notes": ["HSE06's levels were calculated at every k-point. A rough fit to them, from r²SCAN's bands, served only to choose the first of those k-points.", "The bands have a gap of 0.37 eV, against next to no gap or overlap in r²SCAN with spin–orbit coupling.", "Within 0.3 eV of their bottom, the conduction bands have minima at the zone-boundary point k = (1, 0, −0.5) (one valley) and at a point near k = (0.42, 0.42, −0.13) (4 valleys, 0.28 eV higher). Here k is in the reciprocal axes of the conventional cell. Valleys with a barrier of under 15 meV between them count as one. Where two bands cross, the interpolation can make the crossing look like a valley.", "The sums count the calculated bands' states within 1.2 eV of the band edges, with BoltzTraP2's limit on the Fermi function's argument (fd._FD_XMAX) set to 60. For the second set, our script finds the mean squared velocity at each energy in bins of 0.005 meV, on up to eight randomly shifted k-meshes.", "BoltzTraP2 interpolated the bands from 1,378 k-points that symmetry leaves distinct, and misses further points near the edges by about 1 meV. The crystal's lattice planes lie up to 8.4 Å apart, so each k-point near a band edge was put on a line of 12 across the zone, at right angles to those planes. As a check, the sums were repeated with lines of half as many, and with a Fourier series that is smoother from one line to the next, each time with other random shifts. That changes the given tables of Seebeck coefficients and conductivities by 2% or less, with a coefficient's size taken as at least 86 μV/K and at most 500.", "If the real crystal has a gap, even HSE06 may leave it too narrow or closed, since the structure was relaxed without one, which can move the bonds that set it.", "The undoped crystal's own electrons and holes change the coefficient by 10 μV/K or more up to 10¹⁸ per cm³ at 600 K and up to 10¹⁹ at 900 K, and the second set's often at heavier doping and lower temperature too. Those values hang on the gap, and on giving electrons and holes the same relaxation time.", "The highest power factor is sought among the dopings of 10¹⁷ to 10²¹ per cm³ that give the coefficient the carriers' own sign, and leave the Fermi level within 0.5 eV of the gap. At 300 and 600 K its coefficient is under 100 μV/K in size, so the carriers' own conduction of heat would leave a poor thermoelectric.", "The remaining notes are on the crystal's structure and ground state.", "The ground state's bands, in r²SCAN, touch or overlap only slightly, and that functional can close a real gap."]}, "run_times": {"this_property": ["r²SCAN+SOC single point with band energies, 5 runs (6 atoms, 180 k-points): from 4 s (bands at 13 k-points) to 34 s (bands at 260 k-points) on 16 vCPUs (Intel Xeon), summing to 87 s.", "Gaussian-process model of a hybrid's correction to the bands, 3 runs: 1 to 2 s each on 4 vCPUs (AMD EPYC), summing to 4 s.", "HSE06+SOC single point with band energies, 2 runs (6 atoms, 81 k-points, light settings): 27 s (bands at 20 k-points) and 68 s (bands at 27 k-points) on 16 vCPUs (Intel Xeon).", "HSE06+SOC single point with band energies, 7 runs (6 atoms, 81 k-points, light settings): from 61 s (bands at 12 k-points) to 12 min (bands at 267 k-points) on 16 vCPUs (Intel Xeon), summing to 40 min.", "BoltzTraP2, band interpolation and Boltzmann transport, 3 runs (6 atoms, 6 bands): from 19 s to 26 s (both of those: 1,378 irreducible k-points) on 4 vCPUs (Intel Xeon), summing to 67 s.", "BoltzTraP2, band interpolation and search for valleys (6 atoms, 6 bands, 577 irreducible k-points): 9 s on 4 vCPUs (Intel Xeon).", "Together these used 11 vCPU-hours."]}}